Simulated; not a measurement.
{"formula": "Ca2PtSn3", "space_group": "Fmmm", "property": "Mössbauer parameters", "of": {"nucleus": "119Sn"}, "method": {"name": "r²SCAN", "program": "dft", "known_error": "In our tests its isomer shifts missed 27 measured ones by 0.12 mm/s on average, and its splittings were typically a quarter off, and too large for tin(II)."}, "notes": ["The parameters are for atoms at rest. Velocities are for the γ ray of 23.87 keV. The splitting has the sign of eQVzz, for the excited level's tabulated quadrupole moment Q of −132 mb (Stone, IAEA, INDC(NDS)-0833, 2021). A site's number counts its element's sites in the structure's order.", "The isomer shift is against CaSnO₃ or SnO₂, from the density at the nucleus by a straight line that is fitted to the measured shifts of 27 sites. How well it ranks similar crystals hasn't been tested.", "Spin–orbit coupling is left out, which can move the gradients at and beside Pt and Sn. In our tests it moved some heavy elements' by next to nothing, and Bi's in Bi₂Se₃ by over half.", "Where the asymmetry is near 1, the signs and Vzz's axis say little."], "structure": {"cell": {"a": 9.313, "b": 8.669, "c": 16.04}, "sites": [["Ca", "8f", 0.25, 0.25, 0.25], ["Ca", "8h", 0, 0.2399, 0], ["Pt", "8i", 0, 0, 0.1653], ["Sn", "8i", 0, 0, 0.3261], ["Sn", "16n", 0.2574, 0, 0.4133]], "relaxed_in": "r²SCAN", "starting_structure": "a guess, made by putting other elements into a known structure and scaling its cell"}, "values": {"sites": {"Sn1": {"isomer_shift_mm_per_s": 1.91, "quadrupole_splitting_mm_per_s": 0.79, "Vzz_1e21_V_per_m2": -9.3, "asymmetry": 0.38, "Vzz_axis": "along c (towards a neighbouring Pt)"}, "Sn2": {"isomer_shift_mm_per_s": 1.88, "quadrupole_splitting_mm_per_s": -0.73, "Vzz_1e21_V_per_m2": 7.69, "asymmetry": 0.94, "Vzz_axis": "at 89° to its shortest bond (to Pt)"}}, "mean_isomer_shift_mm_per_s": 1.89}, "ground_state": {"method": "r²SCAN", "program": "dft", "energy_above_hull_meV_per_atom": 111, "magnetic_order": "none"}, "notes_on_the_results": {"notes": ["By Löwdin's projections, Sn1's valence shell holds 1.39 s and 3.01 p electrons, of which the p orbital along the axis of Vzz holds 1.04 electrons, and the two across it 0.99 each on average; Sn2's valence shell holds 1.38 s and 3.04 p electrons, of which the p orbital along the axis of Vzz holds 0.88 electrons, and the two across it 1.08 each on average. These counts move charge from anions to cations, so they compare only between sites with like neighbours, and to about 0.03 electron. In our tests such counts followed large changes of a gradient, but not always those of about 10%. In a few test crystals an s electron was worth about +3.6 mm/s of shift, and a p electron −0.4."]}, "run_times": {"this_property": ["r²SCAN single point with electric field gradients (12 atoms, 600 k-points): 26 s on 16 vCPUs (Intel Xeon).", "r²SCAN single point with electric field gradients (12 atoms, 252 k-points): 42 s on 4 vCPUs (Intel Xeon).", "r²SCAN single point (12 atoms, 252 k-points): 91 s on 4 vCPUs (Intel Xeon).", "Together these used 16 vCPU-minutes."]}}